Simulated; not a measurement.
{"formula": "Sr8P5Se", "space_group": "I-4", "property": "optical response and colour of a metal", "method": {"name": "r²SCAN+rVV10", "program": "dft", "known_error": "In our tests on 21 metals, its reflectance near 633 nm missed the measured one by 4 percentage points in the median, but by 19 to 28 in copper, TiN and AuAl₂, and in an earlier test by 38 in VN."}, "notes": ["The spectrum is that of independent particles, without local fields or spin–orbit coupling. The free electrons' damping isn't calculated, but taken as 0.1 eV. The transitions between bands are smeared by 0.1 eV, and their lifetimes, which would smooth peaks and dips, are left out.", "A reflectance is a flat surface's at normal incidence, and the colour is that of its mirror reflection in daylight. They and ε are means over polarisations. The film is free-standing and has that mean ε, and the sunlight is AM1.5G. The sphere is far smaller than the wavelength, and a value for a range is a mean over photon energy.", "The lowest plasmon is taken as the first energy at which ε₁ rises through zero with an ε₂ under 2, or under 5 if that zero is sharp. The strongest peak of energy loss can lie far higher. Over 8 eV ε₁ often grazes zero, so the plasmon can be many eV wide, and another zero could have counted. Its energy hasn't been tested against measurement."], "structure": {"cell": {"a": 9.247, "c": 9.216}, "sites": [["Sr", "8g", 0.069, 0.3165, 0.9396], ["Sr", "8g", 0.07, 0.1767, 0.307], ["P", "2a", 0, 0, 0], ["P", "8g", 0.1277, 0.2496, 0.6231], ["Se", "2c", 0, 0.5, 0.25]], "relaxed_in": "r²SCAN+rVV10", "starting_structure": "a guess, made by putting other elements into another crystal's structure, and relaxing or resizing it with learned potentials"}, "values": {"unscreened_plasma_energy_of_free_electrons_eV": 1.44, "polarisation_of_plasmon_and_onset": "none, as they are those of the mean ε", "lowest_plasmon_eV": 13.37, "interband_onset_eV": null, "reflectance_percent": {"450 nm": 35, "550 nm": 24, "633 nm": 20, "650 nm": 19}, "permittivity_at_633_nm": {"ε1": 6.9, "ε2": 0.13}, "interband_ε2": {"0.5 eV": 11, "0.75 eV": 6.0, "1 eV": 2.0, "1.25 eV": 0.49, "1.5 eV": 0.27, "2 eV": 0.09, "3 eV": 9.8, "5 eV": 7.7}, "colour_CIELAB": {"L*": 56, "a*": 0, "b*": -15, "C*": 15}, "sunlight_absorbed_by_an_opaque_piece_percent": 77, "daylight_through_a_10_nm_film_percent": 83, "width_of_hyperbolic_range_eV": 0.0, "absorption_of_a_small_sphere_in_water_um2_per_um3": {"400 to 700 nm": 3.5, "700 to 1350 nm": 3.6}, "mean_interband_ε2_from_800_to_2500_nm": 3.0}, "ground_state": {"method": "r²SCAN+rVV10", "program": "dft", "energy_above_hull_meV_per_atom": 9, "magnetic_order": "none"}, "notes_on_the_results": {"notes": ["The free electrons' plasma energy is 1.44 eV (1.4 across c and 1.5 along c). The mean ε₁ first rises through zero at 0.98 eV, but with an ε₂ of 2.5 that is too damped to count as a plasmon. With such a loss a zero counts only if its width is under a fifth of its energy, and this one's width is 0.40 eV. The lowest zero that is sharp, or has little loss, is the plasmon at 13.37 eV.", "Up to 8 eV, the mean ε₂ of the transitions between bands has local peaks of 10 at 3.1 eV and 9.1 at 5.3 eV. It is already over 1 at 0.3 eV, the lowest energy that is looked at, so no onset is given. But it falls under 1 higher up. Counting only energies below 5 eV, it stays there longest from 1.11 eV, and that stretch ends at 2.53 eV. A clear window, in which it stays under 1 just above the plasmon, is looked for only where the plasmon lies under 5 eV.", "Between 0.5 and 5 eV, a small sphere of it in water absorbs with its most prominent peak at 0.92 eV, where its cross-section for each volume is 15 μm² per μm³ and ε is −1.3 + 4.4i for the polarisation that absorbs most. By 5 eV that cross-section has risen further, to 32. The sphere's plasmon needs ε₁ near −3.5 and a small ε₂.", "From 5.62 eV to 5.82 eV, ε₁ is negative for one polarisation and positive for another, and that is the widest of several such stretches. But to count as hyperbolic it has to be larger in size than ε₂ in both, and no such range is 0.05 eV wide. Within that stretch it comes nearest at 5.73 eV, where ε is −0.54 + 7.6i across c and 0.60 + 8.0i along c.", "The remaining notes are on the crystal's structure and ground state.", "The ground state's Fermi level lies about 0.3 eV below a gap of about 2.0 eV, with 1 hole between them for every 14 atoms."]}, "run_times": {"this_property": ["r²SCAN+rVV10 single point with independent-particle optics (14 atoms, 192 k-points, 147 empty bands, k·p interpolation between the k-points): 19 min on 16 vCPUs (AMD EPYC)."]}}